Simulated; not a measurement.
{"formula": "ScCo2CP", "space_group": "Cmcm", "property": "optical response and colour of a metal", "method": {"name": "r²SCAN", "program": "dft", "known_error": "In our tests on 21 metals, its reflectance near 633 nm missed the measured one by 4 percentage points in the median, but by 19 to 28 in copper, TiN and AuAl₂, and in an earlier test by 38 in VN."}, "notes": ["The spectrum is that of independent particles, without local fields or spin–orbit coupling. The free electrons' damping isn't calculated, but taken as 0.1 eV. The transitions between bands are smeared by 0.1 eV, and their lifetimes, which would smooth peaks and dips, are left out.", "A reflectance is a flat surface's at normal incidence, and the colour is that of its mirror reflection in daylight. They and ε are means over polarisations. The film is free-standing and has that mean ε, and the sunlight is AM1.5G. The sphere is far smaller than the wavelength, and a value for a range is a mean over photon energy.", "These are the figures of the magnetic order that is given, and can change much with that order. The plasma energy and colour can be far off if the moments are false.", "The lowest plasmon is taken as the first energy at which ε₁ rises through zero with an ε₂ under 2, or under 5 if that zero is sharp. The strongest peak of energy loss can lie far higher. Over 8 eV ε₁ often grazes zero, so the plasmon can be many eV wide, and another zero could have counted. Its energy hasn't been tested against measurement.", "The remaining notes are on the crystal's structure and ground state.", "r²SCAN puts the magnetic metals Cr, Fe and Co too low in energy beside many of their compounds, so one that has been made can seem unstable, most of all where that element is among its competing phases."], "caution": "The crystal's structure or ground state is in some doubt; see the notes after the results.", "structure": {"cell": {"a": 3.461, "b": 10.409, "c": 6.409}, "sites": [["Sc", "4c", 0, 0.4643, 0.25], ["Co", "8f", 0, 0.1651, 0.053], ["C", "4a", 0, 0, 0], ["P", "4c", 0, 0.7339, 0.25]], "relaxed_in": "r²SCAN", "starting_structure": "a calculated one, made by putting other elements into a structure from the Materials Project or the Crystallography Open Database and relaxing it with the learned potential PET-OMat"}, "values": {"unscreened_plasma_energy_of_free_electrons_eV": 2.87, "least_unscreened_plasma_energy_over_polarisations_eV": 2.75, "polarisation_of_plasmon_and_onset": "none, as they are those of the mean ε", "lowest_plasmon_eV": 19.95, "interband_onset_eV": null, "reflectance_percent": {"450 nm": 46, "550 nm": 51, "633 nm": 53, "650 nm": 53}, "permittivity_at_633_nm": {"ε1": 2.5, "ε2": 22}, "interband_ε2": {"0.5 eV": 47, "0.75 eV": 39, "1 eV": 27, "1.25 eV": 23, "1.5 eV": 21, "2 eV": 21, "3 eV": 14, "5 eV": 7.3}, "colour_CIELAB": {"L*": 77, "a*": 0, "b*": 5, "C*": 5}, "sunlight_absorbed_by_an_opaque_piece_percent": 47, "daylight_through_a_10_nm_film_percent": 24, "width_of_hyperbolic_range_eV": 0.0, "absorption_of_a_small_sphere_in_water_um2_per_um3": {"400 to 700 nm": 14, "700 to 1350 nm": 4.9}, "mean_interband_ε2_from_800_to_2500_nm": 30}, "ground_state": {"method": "r²SCAN", "program": "dft", "energy_above_hull_meV_per_atom": 50, "magnetic_order": "ferromagnetic", "kind_of_order_is_decided_in_this_method": false}, "notes_on_the_results": {"notes": ["The free electrons' plasma energy is 2.87 eV (2.8 along a, 3.0 along b and 2.9 along c). The mean ε₁ first rises through zero at 0.59 eV, but with an ε₂ of 47 that is too damped to count as a plasmon. The lowest zero that is sharp, or has little loss, is the plasmon at 19.95 eV.", "The mean ε₂ of the transitions between bands is already over 1 at 0.3 eV, the lowest energy that is looked at, so no onset is given. A clear window, in which it stays under 1 just above the plasmon, is looked for only where the plasmon lies under 5 eV.", "At 633 nm, by axis, ε is 2.5 + 16i along a, 0.63 + 28i along b and 4.3 + 20i along c. Depending on the polarisation, it reflects 48% along a, 59% along b and 51% along c, a contrast of 11 points.", "The absorption of a small sphere of it in water has no strong, clear peak between 0.5 and 5 eV, but rises to 55 μm² per μm³ by 5 eV. The sphere's plasmon needs ε₁ near −3.5 and a small ε₂.", "From 4.29 eV to 8 eV, the highest that is looked at, ε₁ is negative for one polarisation and positive for another, and that is the widest of several such stretches. But to count as hyperbolic it has to be larger in size than ε₂ in both, and no such range is 0.05 eV wide. Within that stretch it comes nearest at 6.56 eV, where ε is 2.2 + 7.0i along a, −2.3 + 6.5i along b and −1.4 + 7.7i along c.", "The remaining notes are on the crystal's structure and ground state.", "The magnetic order is undecided, since the lowest states are too close to rank with confidence. DFT often gives a metal weak moments that the real one lacks, so this one's may not be real."]}, "run_times": {"this_property": ["r²SCAN single point with independent-particle optics (10 atoms, 750 k-points, 124 bands, k·p interpolation between the k-points, spin-polarised): 92 s on 16 vCPUs (AMD EPYC)."]}}